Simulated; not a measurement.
{"formula": "TiCuAl2", "space_group": "P4/mmm", "property": "orbital make-up of the electronic states", "method": {"name": "r²SCAN, with Löwdin's projections of the states", "program": "our DFT code", "known_error": "In our tests on 61 crystals, our DFT code and VASP agreed within 0.05 eV on a centre and 1 point on a share nine times in ten, but another choice of orbitals often changes a share by 10 to 60% of itself, and typically moves a centre by 0.1 eV, or by 0.3 for an early metal's d and 0.7 for a metal's p."}, "notes": ["Our DFT code projects the states on free atoms' orbitals, made orthogonal by Löwdin's method, and our own script averages over energy, so counts and shares are approximate.", "A shell's centre is the mean energy of the middle 80% of its filled states, over all its element's atoms, and its marks are the means around their 10% and 90% points. Its count includes its share of the bonds, so a formally empty shell has one too.", "Energies are from the Fermi level, and states are counted down to −12 eV, or −17 for Ti 3d and Al 3p. A shell may have gaps between its marks, so its centre is a mean and needn't be a level. Weight in a distant band can pull a mark far out, and the centre too.", "Densities of states are of both spins, and are converged to about 5%, except beside narrow peaks and in dips. Those at the Fermi level are averaged over about 0.1 eV, so beside a steep edge they take in its tail.", "The rest of the states lies in shells that aren't named, such as most elements' outer s, or in no orbital, as between the atoms. Most metals' empty p shells aren't projected on, so their neighbours' counts and shares take in part of that weight."], "values": {"filled_shells": {"Ti 3d": {"electrons_per_atom": 3.1, "centre_eV": -1.5, "lower_mark_eV": -3.9, "upper_mark_eV": -0.3}, "Cu 3d": {"electrons_per_atom": 9.7, "centre_eV": -4.3, "lower_mark_eV": -5.5, "upper_mark_eV": -3.1}, "Al 3p": {"electrons_per_atom": 2.5, "centre_eV": -3.92, "lower_mark_eV": -8.0, "upper_mark_eV": -1.1}}, "states_at_the_fermi_level_per_eV_per_atom": 0.52, "mean_states_per_eV_per_atom_in_ranges_from_the_fermi_level": {"−1.5 to 0 eV": 0.47, "−0.3 to 0 eV": 0.44, "0 to 0.3 eV": 0.48, "0 to 1.5 eV": 0.51}, "shares_at_the_fermi_level_percent": {"Ti 3d": 61, "Al 3p": 21, "Cu 3d": 4, "the rest": 15}, "states_at_the_fermi_level_per_eV_per_atom_of_its_element": {"Ti 3d": 1.26, "Cu 3d": 0.077, "Al 3p": 0.21}}, "structure": {"cell": {"a": 2.861, "c": 7.057}, "sites": [["Ti", "1a", 0, 0, 0], ["Cu", "1b", 0, 0, 0.5], ["Al", "2h", 0.5, 0.5, 0.2767]], "relaxed_in": "r²SCAN", "starting_structure": "a calculated one from the Alexandria database"}, "ground_state": {"method": "r²SCAN", "program": "our DFT code", "energy_above_hull_meV_per_atom": 47, "magnetic_order": "none"}, "notes_on_the_results": {"notes": ["Within 1.5 eV of the Fermi level the density of states, per eV and atom and averaged over about 0.1 eV, is highest (0.80) at the upper end of that range. Within 1.5 eV of the Fermi level it is lowest (0.24) at +0.50 eV.", "The remaining notes are on the crystal's structure and ground state.", "The crystal lies 47 meV per atom above another structure of this formula, one from OQMD in space group P4/mmm too but with its atoms arranged differently."]}, "run_times": {"this_property": ["Our DFT code, r²SCAN single point with density of states (4 atoms, 720 k-points, 5,290-point k-mesh for the density of states): 26 s on 4 vCPUs (Intel Xeon)."]}}